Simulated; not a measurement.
{"formula": "Ag3MnSc3S8", "space_group": "R-3m", "property": "refractive index and optical absorption", "method": {"name": "r²SCAN by independent particles, moved to HSE06's gap, without excitons, local fields, phonons or spin–orbit coupling", "program": "dft", "known_error": "We have no test on magnets, and in our tests on 54 other crystals with direct gaps over 1.2 eV, it missed the refractive index measured below the gap by 3% on average."}, "notes": ["In a magnet one shift for all transitions is crude, and those within an ion's own shell, which colour many such crystals, are missing.", "HSE06 can hold up moments and open a false gap in a compound that is really a metal, as many with one d electron or a mixed valence are.", "The onsets share the error of HSE06's gap. In our tests on 44 magnetic insulators of 3d metals, HSE06 missed the measured gap, mostly an edge of absorption, by 0.7 eV on average, and was usually too wide.", "The remaining notes are on the crystal's structure and ground state.", "r²SCAN can choose the wrong magnetic order, or give one to a crystal that really has none."], "caution": "Some of these results are doubtful; see the notes after them.", "structure": {"cell": {"a": 7.359, "c": 19.335}, "sites": [["Ag", "9d", 0.5, 0, 0.5], ["Mn", "3a", 0, 0, 0], ["Sc", "9e", 0.5, 0, 0], ["S", "6c", 0, 0, 0.2596], ["S", "18h", 0.1547, 0.8453, 0.071]], "relaxed_in": "r²SCAN", "starting_structure": "a calculated one from the Alexandria database"}, "values": {"refractive_index_at_long_wavelengths": 2.99, "electronic_permittivity": 8.93, "refractive_index_at_589_nm": 3.26, "refractive_index_at_589_nm_by_polarisation": {"across c": 3.3, "along c": 3.18}, "birefringence_at_long_wavelengths": 0.109, "birefringence_at_589_nm": 0.114, "abbe_number": null, "onset_of_direct_absorption_at_1_per_μm_eV": 0.95, "onset_above_band_gap_eV": 0.21, "onset_of_direct_absorption_at_10_per_μm_eV": 2.31, "direct_absorption_at_589_nm_per_μm": 5.7, "efficiency_of_an_ideal_solar_cell_0.5_μm_thick_by_direct_absorption_percent": 21.1}, "ground_state": {"method": "r²SCAN", "program": "dft", "energy_above_hull_meV_per_atom": 54, "magnetic_order": "antiferromagnetic"}, "notes_on_the_results": {"notes": ["Every transition is moved up by 0.44 eV, which makes the least direct gap 0.94 eV, as in HSE06. The band gap in HSE06 is 0.74 eV, and without phonons nothing is absorbed between the two.", "The transition across r²SCAN's least direct gap is weak: its Kane energy 2|p|²/m is 0.02 eV, as a mean over polarisations (0.01 across c and 0.04 along c). The first transition at that point whose mean Kane energy is 1 eV or more lies 2.59 eV higher.", "The polarisations' onsets lie close together: their spread, from where one reaches 1 per μm to where all do, is 0.01 eV.", "Up to 8 eV, the mean ε₂, smoothed by 0.1 eV, has peaks of 2.5 at 1.4 eV, 6.7 at 3.3 eV and 11 at 5.0 eV.", "Light of 589 nm lies above the direct gap, so the index there is the real part of a complex one, which we haven't tested and which can change fast with the wavelength. The mean index rises by 0.1509 from 656 to 486 nm, for an Abbe number of 15.0, which doesn't count, since the crystal absorbs at or near those wavelengths.", "Sunlight (AM1.5G) offers 58.6 mA/cm² above the band gap of 0.74 eV, of which a film 500 nm thick on a mirror, with no reflection at its front, absorbs 50.6 by direct transitions. With only the radiative loss of a perfect absorber with that gap, a film's efficiency would be 21.1%.", "The remaining notes are on the crystal's structure and ground state.", "Without a U, the gap in r²SCAN of a compound with moments on an open d shell can be several times too narrow."]}, "run_times": {"this_property": ["HSE06 single point with band energies, 2 runs (30 atoms, 16 k-points, bands at 3 k-points, spin-polarised): 60 to 65 s each on 32 vCPUs (AMD EPYC).", "PBEsol+U single point, 6 runs (30 atoms, 4 k-points, spin-polarised): 12 to 20 s each on 4 vCPUs (AMD EPYC), summing to 1.7 min.", "PBEsol+U search for the lowest filling of the orbitals (30 atoms, 4 k-points, spin-polarised, light settings): 28 s on 4 vCPUs (AMD EPYC).", "r²SCAN single point with independent-particle optics (30 atoms, 64 k-points, 309 bands, k·p interpolation between the k-points, spin-polarised): 97 s on 16 vCPUs (AMD EPYC).", "r²SCAN single point with independent-particle optics (30 atoms, 64 k-points, 1 k-point for the optics, 77 empty bands, spin-polarised): 39 s on 16 vCPUs (AMD EPYC).", "Together these used 1.9 vCPU-hours."]}}